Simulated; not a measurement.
{"formula": "MgH2Se2O8", "space_group": "P2_1/c", "property": "lattice thermal conductivity", "of": {"temperature_K": 600}, "method": {"name": "the phonons' Boltzmann equation with three-phonon, four-phonon and isotope scattering, and wave-like tunnelling between branches, on forces from r²SCAN", "program": "The DFT code, phono3py 4.13 and FourPhonon 1.3, with our own scripts for the force constants", "known_error": "In our tests near 300 K, some in PBEsol, crystals that were too anharmonic for this method or had imaginary modes came out at 0.3 to 4 times the measured value."}, "notes": ["An element's sites are numbered in the order in which the structure lists them.", "Wavevectors q are in the reciprocal axes of the conventional cell.", "The remaining notes are on the crystal's structure and ground state.", "The gap in r²SCAN is typically 20 to 30% too narrow, by our tests."], "caution": "Some of these results are doubtful; see the notes after them.", "values": {"conductivity_W_per_m_K": null}, "structure": {"cell": {"a": 5.096, "b": 8.629, "c": 8.284, "beta": 118.62}, "sites": [["Mg", "2a", 0, 0, 0], ["H", "4e", 0.4318, 0.0111, 0.6408], ["Se", "4e", 0.3322, 0.6819, 0.2806], ["O", "4e", 0.0505, 0.6295, 0.3068], ["O", "4e", 0.3067, 0.6366, 0.7183], ["O", "4e", 0.3118, 0.5856, 0.0928], ["O", "4e", 0.3458, 0.1468, 0.0419]], "relaxed_in": "r²SCAN", "starting_structure": "a measured one from the Crystallography Open Database"}, "ground_state": {"method": "r²SCAN", "program": "dft", "energy_above_hull_meV_per_atom": 9, "magnetic_order": "none"}, "notes_on_the_results": {"notes": ["The conductivity isn't settled, since the calculation gives its phonons a mean width of 19.2% of their frequencies, counting none as over 100%, which is too wide for the method, whose limit is 8%. That width may be the method's error, since the crystal has stiff bonds, with phonons up to 3221 cm⁻¹, and where such bonds swing, as in a molecular ion, this method can overstate four-phonon scattering. Without four-phonon scattering, whose calculated rates are unsure once they are so high, the mean width would be 5.6%. The fitted force constants give no imaginary phonon.", "The solution itself came to 1.25 W/(m K), as a mean over directions. That and the figures below may be far off, and count as no values. In our tests, crystals that were too anharmonic mostly came out at 0.4 to 0.9 times their measured conductivities, but CuI at 4 times. The force constants were fitted to the forces in 70 randomly displaced supercells, with Born charges found by perturbation theory with r²SCAN.", "By direction, the solution came to 1.21 W/(m K) along a, 1.62 along b and 0.89 along c, and its principal values are 0.88, 1.25 and 1.62. The lowest lies 10° from c.", "The heat capacity is 2.79 MJ/(m³ K). In displacements as large as classical thermal motion's, the cubic forces are 24% of the harmonic ones. The strongest bonds set that figure, which says little of a loosely held atom. Over all the modes, most of which carry little heat, the phonons' widths are on average 19.2% of their frequencies, and would be 5.6% without four-phonon scattering. Four-phonon collisions make 54% of the scattering of those that carry the heat.", "Half of the heat is carried by phonons below 45 cm⁻¹, and nine tenths below 298, in a spectrum that reaches 3221 and whose widest gap runs from 1306 to 3133. Half is carried by free paths of over 3.6 nm, in modes that hold 0.65% of the heat capacity. Half is carried by phonons that are faster than 2.3 km/s, and half by those that live longer than 1.5 ps. These medians follow whichever modes still carry the heat, so more scattering can raise them.", "By frequency, in steps of 50 cm⁻¹ from zero, the shares of the heat are 53, 23, 5, 4, 3, 2, 2 and 3%, with 5% above 400. By branch, counted from the lowest at each wavevector, the first 6 carry 25, 22, 20, 2, 3 and 2%, and the other 72 together 26%.", "These are the 8 modes with the largest shares of the heat on this mesh of 225 wavevectors, each with its number of equivalent wavevectors, its frequency, speed and lifetime, and their joint share: branch 3 at q = (1/9, 0, 0), ×2, 36 cm⁻¹, 4.3 km/s, 4.0 ps, 3.6%; branch 1 at q = (1/9, 0, 0), ×2, 21 cm⁻¹, 2.4 km/s, 11 ps, 3.2%; branch 3 at q = (0, 0, 1/5), ×2, 32 cm⁻¹, 3.4 km/s, 5.2 ps, 3.0%; branch 2 at q = (0, 1/5, 0), ×2, 23 cm⁻¹, 2.8 km/s, 7.9 ps, 2.9%; branch 3 at q = (0, 1/5, 0), ×2, 42 cm⁻¹, 5.0 km/s, 2.3 ps, 2.9%; branch 1 at q = (1/9, 0, −1/5), ×2, 21 cm⁻¹, 2.3 km/s, 9.7 ps, 2.7%; branch 3 at q = (1/9, 0, −1/5), ×2, 36 cm⁻¹, 4.0 km/s, 3.2 ps, 2.6%; branch 1 at q = (0, 0, 1/5), ×2, 22 cm⁻¹, 2.4 km/s, 8.7 ps, 2.6%. The modes nearest Γ also stand for the longer waves that the mesh misses, so their shares, and those of the lowest frequencies, depend on the mesh. The four-phonon rates are sampled at random, so the lifetime and share of a mode that is scattered mostly that way can be far off.", "It would be 60% higher without four-phonon scattering, the same with one isotope of each element, and the same by relaxation times, which treat every collision as resisting the flow. Tunnelling between modes gives 66% of it, or 0.83 W/(m K), which is left out of the shares of the heat above. Our own correction for the longest sound waves, which phono3py's mesh samples poorly, gives 6% of the conductivity. In grains of 100 nm, whose walls scatter every phonon, it is 1.22 W/(m K), or 98% as much. That includes 0.83 W/(m K) of tunnelling, which was calculated again with the walls' scattering added to the modes' widths. Of the heat in those grains, tunnelling aside, half is carried below 51 cm⁻¹ and nine tenths below 311, and the lowest three branches carry 64%. With tunnelling, the conductivity within such a grain is 1.17 W/(m K) along a, 1.59 along b and 0.86 along c. Tunnelling isn't calculated again for the mean values without four-phonon scattering and with one isotope of each element, but is held at 0.83 W/(m K).", "By the fitted force constants, the lowest optical mode at Γ is 52 cm⁻¹, with 54% of its kinetic energy on Se and 45% on O (15% on O1 and 14% on O2); and the lowest mode of the waves that double the cell, at q = (0, 1/2, 0), is 44 cm⁻¹, with 47% of its kinetic energy on Se and 46% on O (16% on O3 and 15% on O1). A mode can be low because its atoms are heavy, so these shares needn't show which atom is held most loosely.", "At 600 K its phonons are strongly damped. Heat then also shifts their frequencies, which is left out, and can change the value by a third or more. The widths and the four-phonon share may be too high, and the conductivity too low, since the crystal has stiff bonds, with phonons up to 3221 cm⁻¹, and where such bonds swing, as in a molecular ion, this method can overstate four-phonon scattering. Hydrogen's zero-point motion is large, and its effect on the force constants is left out. In our test, r²SCAN gave LiH 1.5 times its measured conductivity, and NaH 3 times a pressed pellet's.", "A separate calculation of its harmonic spectrum, by frozen waves, found no imaginary mode at its own wavevectors."]}, "run_times": {"this_property": ["Drawing of randomly displaced supercells: 3 s on 4 vCPUs (Intel Xeon).", "r²SCAN single point, 74 runs: from 7 s (78 atoms, 4 k-points) to 22 s (130 atoms, 4 k-points) on 16 vCPUs (AMD EPYC), summing to 16 min.", "r²SCAN DFPT permittivity and Born charges with their ground state (26 atoms, 36 k-points, further k-points of its own for the field's response): 19 s on 16 vCPUs (AMD EPYC).", "phono3py and FourPhonon, phonon Boltzmann transport with three-phonon scattering and randomly sampled four-phonon processes, after a fit of force constants to given forces (26 atoms, 225 three-phonon q-points): 7.2 min on 16 vCPUs (AMD EPYC).", "Together these used 6.2 vCPU-hours."]}}